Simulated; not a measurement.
{"formula": "Zr8Fe2Zn", "space_group": "C2/m", "property": "magnetic ground state among collinear orders", "method": {"name": "r²SCAN", "program": "dft", "known_error": "On metals of V to Ni other than oxides and halides in our tests, it told rightly whether a magnet has a net moment or is an antiferromagnet in 82 of 96, made strong magnets' net moments 14% too large on average, and gave moments to 13 of 22 that have no magnetic order. Its competing phases and elements may have used any of our builds. Put on one zero, their energies agreed within 0.13 meV per atom in nine of ten, but about one magnetic run in fifty ended in another state."}, "notes": ["The moments are spins alone, and a site's is that within a sphere whose radius is about 0.4 of its atom's shortest bond.", "A label such as Zr1 counts that element's sites, in the structure's order.", "r²SCAN puts the magnetic metals Cr, Fe and Co too low in energy beside many of their compounds, so one that has been made can seem unstable, most of all where that element is among its competing phases.", "Plain r²SCAN's moments in the antiferromagnetic metals that we tested were about right where the measured ones are large, but 1 to 2 μB too high where those are about 2 μB or less. Plain r²SCAN also gives moments, small or large, to many metals that have no magnetic order."], "caution": "Some of these results are doubtful; see the notes after them.", "values": {"magnetic_order": "antiferromagnetic", "kind_of_order_is_decided_in_this_method": true, "net_moment_μB_per_formula_unit": 0.0, "site_moments_μB": {"Zr1": [0.15, -0.15], "Zr4": [0.16, -0.16], "Fe": [1.48, -1.48]}, "list_of_orders": [{"order": "parallel spins", "energy_meV_per_magnetic_atom": 0}, {"order": "spins opposed in none of the Fe–Fe pairs at 3.94 Å, all at 5.11 Å and none at 5.28 Å", "energy_meV_per_magnetic_atom": 1.8}, {"order": "the ground state's order (spins opposed in all of the Fe–Fe pairs at 3.94 Å, all at 5.11 Å and none at 5.28 Å)", "energy_meV_per_magnetic_atom": 2.2}, {"order": "spins opposed in none of the Fe–Fe pairs at 3.94 Å, all at 5.11 Å and all at 5.28 Å", "energy_meV_per_magnetic_atom": 4.5}]}, "structure": {"cell": {"a": 15.387, "b": 4.532, "c": 7.017, "beta": 115.67}, "sites": [["Zr", "4i", 0.0944, 0, 0.465], ["Zr", "4i", 0.1834, 0, 0.9738], ["Zr", "4i", 0.3187, 0, 0.7143], ["Zr", "4i", 0.454, 0, 0.2446], ["Fe", "4i", 0.3109, 0, 0.3593], ["Zn", "2a", 0, 0, 0]], "relaxed_in": "r²SCAN", "starting_structure": "a calculated one from the Alexandria database"}, "ground_state": {"method": "r²SCAN", "program": "dft", "energy_above_hull_meV_per_atom": 122}, "notes_on_the_results": {"notes": ["By their coarse meshes of k-points, the list's energies can be several meV off.", "Spins are opposed in all of the Fe–Fe pairs at 3.97 Å and in none at 4.53 Å. The spins form alternating (010) layers, 2.3 Å apart.", "This is the lowest state found from 19 collinear starts. The list's distances and energies, per Fe, are from rougher runs with fewer k-points, on the structure relaxed from parallel spins. With the two compared states relaxed and with the full k-points, this state lies 4.0 meV per Fe below parallel spins. The list leaves out further states, from +12.8 up."]}}